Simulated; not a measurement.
{"formula": "Ca3V2O8", "space_group": "C2/m", "property": "surface energy and band edges", "of": {"face": "(1 1 0)", "termination": "O (out of 3 O), with V at 1.70 Å, O at 2.06 Å, 2 O (out of 3 O) at 2.39 Å and Ca at 2.73 Å beneath it as cut"}, "method": {"name": "r²SCAN on a slab", "program": "dft"}, "notes": ["The cut isn't flat, but goes round some atoms.", "The slab is bare and stoichiometric. A learned potential (PET-OMat) chose its cut and starting positions, from which r²SCAN relaxed it, with its middle held.", "The remaining notes are on the crystal's structure and ground state.", "In our tests on thirteen oxides of pentavalent V, the gap in r²SCAN was from 13% narrower than the measured one to 30% wider, and more often wider."], "caution": "Some of these results are doubtful; see the notes after them.", "structure": {"cell": {"a": 9.819, "b": 5.498, "c": 6.838, "beta": 114.37}, "sites": [["Ca", "2a", 0, 0, 0], ["Ca", "4i", 0.1763, 0, 0.5851], ["V", "4i", 0.3943, 0, 0.2079], ["O", "4i", 0.2577, 0, 0.3055], ["O", "4i", 0.3177, 0, 0.9387], ["O", "8j", -0.0013, 0.2407, 0.2947]], "relaxed_in": "r²SCAN", "starting_structure": "a calculated one from the Materials Project", "slab": {"atoms": 39, "thickness_A": 14.1, "surface_cell": {"a": 5.63, "b": 6.84, "gamma": 68.9}}}, "values": {"surface_energy_J_per_m2": null, "ionisation_energy_eV": null, "electron_affinity_eV": null}, "ground_state": {"method": "r²SCAN", "program": "dft", "energy_above_hull_meV_per_atom": 0, "magnetic_order": "none"}, "notes_on_the_results": {"notes": ["More than 3.5 Å below the face, neighbouring atoms move 0.6 Å against each other as the slab relaxes, so it may no longer be a piece of this crystal. So its figures are unreliable, and none is given as a value.", "The cut breaks 22.3 Ca–O (2.42 to 2.85 Å) bonds per nm², besides 5.6 Ca–O (3.21 Å) contacts, for the two new faces together."], "on_the_method": {"known_error": "None applies, since it gives no value."}}, "run_times": {"this_property": ["The learned potential PET-OMat, first guess at the structure, which DFT may not use (13 atoms): 13 s on 4 vCPUs (AMD EPYC).", "The learned potential PET-OMat, screening and relaxations of candidate slabs, 3 runs (at most 128 atoms): from 86 s (1 face) to 11 min (12 faces) on 16 vCPUs, summing to 18 min.", "r²SCAN relaxation in a fixed cell, 6 runs (cell with vacuum): from 31 s (26 atoms, 9 k-points, 5 steps) to 16 min (78 atoms, 6 k-points, 18 steps) on 16 vCPUs, summing to 23 min.", "r²SCAN single point, 7 runs: from 12 s (39 atoms, 16 k-points, cell with vacuum) to 75 s (78 atoms, 8 k-points, cell with vacuum) on 16 vCPUs, summing to 3.0 min.", "r²SCAN single point, 5 runs: from 5 s (13 atoms, 4×4×4 k-mesh) to 16 s (26 atoms, 16 k-points, cell with vacuum) on 4 vCPUs (AMD EPYC), summing to 45 s.", "r²SCAN single point with band energies, 2 runs (cell with vacuum): 27 s (39 atoms, 16 k-points, bands at 24 k-points) and 2.0 min (78 atoms, 8 k-points, bands at 18 k-points) on 16 vCPUs (AMD EPYC).", "r²SCAN single point with band energies, 2 runs (13 atoms, bands at 1 k-point): 4 s (30 k-points) and 4 s (45 k-points) on 4 vCPUs (AMD EPYC).", "HSE06 single point with band energies (13 atoms, 30 k-points, bands at 5 k-points): 49 s on 16 vCPUs (AMD EPYC).", "HSE06 single point, 2 runs (9 k-points, cell with vacuum): 2.1 min (26 atoms) and 38 min (52 atoms) on 16 vCPUs.", "Together these used 24 vCPU-hours.", "These runs were for 4 cuts of its faces together."]}}